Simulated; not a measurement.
{"material": "amorphous Si₉₅Ba₅ oxide", "nominal_atomic_percent": {"Ba": 1.69, "O": 66.1, "Si": 32.2}, "how_its_cells_were_made": "The learned potential PET-MAD-S 1.6 cooled 6 melts of about 100 atoms (starting temperature 4300 to 4500 K) at 96 to 99 K/ps, with its pressure corrected to DFT's, to 45% of their starting temperature, and then to 300 K in a few ps. VASP, in r²SCAN+rVV10 without spin, then relaxed each glass's atoms and volume at 0 K. Springs kept the hot anions from pairing. So fast a quench leaves more disorder than a real glass has, and the composition may really crystallise or unmix.", "cell": "Number 2 of 6. One cell's values scatter about the glass's.", "atoms_in_the_cell": {"Ba": 1, "O": 67, "Si": 33}, "structure": {"method": "A learned potential's quench, last relaxed in r²SCAN+rVV10 by our DFT code.", "cubic_cell_side_angstrom": 11.235, "positions_angstrom": {"Ba": [[10.34, 7.33, 0.87]], "O": [[2.85, 6.85, 5.9], [10.74, 9.6, 10.41], [4.54, 8.5, 4.62], [7.36, 4.96, 2.16], [2.65, 9.39, 6.29], [3.68, 0.31, 5.32], [8.43, 2.33, 7.24], [11.06, 2.19, 7.57], [7.49, 2.51, 10.32], [6.69, 0.33, 8.11], [3.1, 5.61, 10.22], [3.22, 6.94, 2.21], [8.5, 11.2, 3.34], [5.25, 4.22, 5.82], [7.36, 5.13, 10.13], [6.25, 7.47, 9.27], [0.02, 11.02, 8.4], [1.14, 0.37, 6.12], [5.26, 5.77, 7.84], [5.86, 1.72, 6.17], [1.77, 7.65, 0.22], [6.2, 6.9, 5.71], [10.36, 7.0, 7.62], [9.0, 0.32, 9.76], [7.11, 9.25, 4.58], [0.55, 6.22, 9.65], [0.65, 9.84, 1.45], [0.2, 3.74, 3.41], [2.19, 1.32, 8.27], [4.3, 2.49, 4.16], [2.73, 2.99, 10.2], [6.47, 7.32, 3.07], [8.85, 7.23, 9.75], [0.84, 3.01, 1.02], [4.83, 8.26, 7.24], [2.69, 7.95, 9.09], [9.24, 9.36, 8.26], [1.23, 5.32, 7.36], [1.63, 10.26, 4.03], [5.24, 5.94, 1.17], [7.93, 0.2, 5.83], [6.46, 0.08, 10.61], [4.38, 5.04, 3.52], [2.24, 10.15, 10.43], [9.78, 4.25, 1.4], [10.14, 3.75, 5.75], [0.47, 0.7, 11.15], [9.33, 5.17, 3.79], [0.47, 5.81, 4.99], [3.06, 9.5, 2.01], [4.57, 10.07, 9.16], [0.71, 5.68, 1.59], [8.34, 0.94, 0.97], [8.44, 2.65, 3.02], [4.59, 1.41, 9.25], [3.3, 4.31, 1.23], [2.63, 4.31, 5.32], [5.13, 3.86, 10.58], [7.74, 7.39, 7.36], [10.57, 1.21, 2.28], [1.92, 0.76, 2.08], [5.98, 0.34, 4.0], [4.15, 8.46, 11.2], [3.77, 3.48, 7.85], [10.07, 4.45, 8.26], [7.43, 7.13, 0.58], [6.34, 3.51, 8.25]], "Si": [[3.74, 8.21, 6.03], [3.08, 8.13, 1.15], [6.65, 6.37, 1.8], [9.85, 3.17, 7.22], [11.14, 5.7, 8.21], [7.82, 0.97, 10.7], [7.32, 6.75, 10.2], [8.96, 1.22, 2.42], [3.47, 9.17, 9.89], [6.57, 3.75, 9.84], [3.96, 5.52, 2.06], [2.03, 6.8, 10.05], [3.31, 2.29, 8.86], [7.25, 1.23, 6.88], [4.11, 4.01, 4.71], [10.68, 4.64, 4.53], [6.07, 7.17, 7.46], [5.55, 0.12, 9.26], [2.3, 10.71, 5.44], [0.79, 0.93, 7.59], [9.99, 10.43, 9.18], [0.79, 10.35, 11.1], [1.84, 10.42, 2.46], [7.37, 10.83, 4.43], [0.16, 4.24, 1.83], [0.63, 1.47, 1.34], [5.15, 4.25, 7.42], [8.69, 4.21, 2.61], [1.83, 5.61, 5.88], [3.57, 4.2, 10.87], [9.03, 7.76, 8.19], [4.95, 1.21, 4.91], [6.1, 7.96, 4.53]]}}, "density": {"method": "The volume that VASP's r²SCAN+rVV10 gave after the learned potential's quench.", "known_error": "It was 4% from the measured density (root mean square) in 45 oxide glasses and dense films.", "g_per_cm3": 2.5}, "thermal_conductivity": {"method": "Calculated by the harmonic theory of Allen and Feldman, in r²SCAN+rVV10 without spin, by our plane-wave PAW DFT code. That relaxed the cell's atoms again at its volume, to 0.003 eV/Å, and found its force constants by perturbation theory, at 500 eV and Γ. They were interpolated to 4×4×4 wavevectors, with the long-ranged forces of the Born charges. A mode's diffusivity sums its couplings to the others by the heat flux, and we gave that sum's delta function a Gaussian's standard deviation of 1.5 meV, which is four spacings of the lower half of the modes. The modes have Bose–Einstein statistics, and the structure is frozen at every temperature. Anharmonicity, the long free paths of sound waves, any electrons' heat and a film's interfaces are left out.", "known_error": "It usually reads low, and it failed its check on films. For about 55 bulk oxide glasses at room temperature, it gave a median 0.8 of the measured value, and 0.65 to 1.1 for eight in ten. About a quarter of those were measured as diffusivities, which we multiplied by our own heat capacities. For 19 oxide and nitride films the median was 0.8 too, but that range was 0.5 to 1.6, and it predicted the changes between one laboratory's films no better than assuming none. In–Zn and In–Ga–Zn oxides read 0.45 to 0.75, and no oxide of Hf or Zr could be checked. Other temperatures are nearly unchecked, and the cold values can be much lower still, as Si₃N₄'s was at 100 K.", "at_300_k_w_per_m_k": 0.997, "along_x_y_and_z_at_300_k_w_per_m_k": [1.01, 1.07, 0.912], "by_temperature_w_per_m_k": {"100 K": 0.483, "150 K": 0.681, "200 K": 0.82, "250 K": 0.921, "300 K": 0.997, "400 K": 1.1, "500 K": 1.17, "600 K": 1.21}}, "dielectric_response": {"method": "Perturbation theory in r²SCAN+rVV10 by our DFT code, on a shifted 2×2×2 mesh, with the ions' part from the harmonic modes at Γ. One soft mode can dominate that part in a cell.", "known_error": "These weren't themselves checked against measurements. In 356 oxide cells both constants were a median 2% above those of a method in VASP, whose static constant erred by about 25% against measured oxides. That one was 1.6 to 1.8 times too high for five of nine films with much La or Zr, and only 0.4 to 0.6 of the four highest measured constants, those of Nb₂O₅, SrTa₂O₆, LaLuO₃ and a bismuth borate.", "electronic_dielectric_constant": 2.27, "static_dielectric_constant": 4.41, "mean_born_charges_e": {"Ba": 2.55, "O": -1.64, "Si": 3.24}}, "run_times": ["r²SCAN+rVV10 relaxation, perturbation theory with a field and Allen–Feldman sums in our DFT code (101 atoms): 481 s on 16 vCPUs (AMD EPYC)."]}